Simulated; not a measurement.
{"material": "amorphous Ni₅₂W₃₆N₁₂", "nominal_atomic_percent": {"N": 12.0, "Ni": 52.0, "W": 36.0}, "how_its_cells_were_made": "The learned potential PET-MAD-S 1.6 cooled 6 melts of about 100 atoms (starting temperature 3500 to 4000 K) at 78 to 87 K/ps, with its pressure corrected to DFT's, to 45% of their starting temperature, and then to 300 K in a few ps. VASP, in r²SCAN at one k-point, without spin, then relaxed each glass's atoms and volume at 0 K. Springs keep nitrogen atoms from pairing while a cell is hot, so a real melt might lose that nitrogen as gas. So fast a quench leaves more disorder than a real glass has, and the composition may really crystallise or unmix.", "cell": "Number 3 of 5. One cell's values scatter about the glass's.", "atoms_in_the_cell": {"N": 12, "Ni": 52, "W": 36}, "structure": {"method": "A learned potential's quench, relaxed in r²SCAN by VASP.", "cubic_cell_side_angstrom": 10.692, "positions_angstrom": {"N": [[1.39, 5.79, 8.94], [0.3, 8.36, 10.49], [4.47, 5.77, 9.54], [6.71, 6.09, 3.76], [1.97, 3.42, 3.15], [7.41, 6.07, 1.06], [2.7, 4.0, 10.51], [1.79, 5.95, 2.35], [8.14, 8.86, 9.84], [9.32, 4.37, 2.82], [4.62, 5.11, 1.46], [10.13, 5.64, 0.34]], "Ni": [[2.08, 1.57, 5.98], [5.93, 8.57, 5.0], [8.0, 7.21, 2.52], [4.46, 1.24, 5.71], [5.83, 3.02, 6.67], [3.3, 0.67, 7.74], [5.05, 9.9, 6.84], [9.09, 1.39, 1.23], [9.04, 9.79, 8.35], [4.38, 9.12, 1.35], [6.8, 8.38, 0.6], [3.77, 7.9, 5.89], [9.94, 7.77, 3.71], [9.65, 5.9, 7.03], [0.57, 8.57, 1.81], [9.53, 2.76, 9.92], [4.16, 3.69, 5.0], [5.41, 1.46, 9.32], [0.27, 6.13, 5.18], [1.61, 0.07, 9.4], [7.99, 2.97, 2.98], [1.5, 7.99, 6.26], [9.41, 1.33, 8.08], [6.8, 4.35, 4.6], [2.81, 10.04, 5.47], [6.45, 9.19, 2.76], [2.97, 7.24, 1.62], [7.38, 9.16, 6.71], [7.89, 2.37, 5.59], [0.94, 2.3, 8.3], [0.68, 1.73, 0.25], [1.5, 3.74, 4.98], [7.03, 0.78, 2.48], [2.42, 2.98, 1.36], [9.35, 3.54, 7.47], [5.95, 4.0, 2.19], [0.48, 0.39, 2.23], [7.81, 0.81, 9.87], [5.12, 4.83, 8.03], [2.2, 8.78, 10.63], [3.99, 10.33, 9.87], [2.64, 5.72, 5.56], [6.65, 0.24, 4.97], [2.44, 9.7, 3.05], [4.21, 8.19, 3.54], [6.86, 2.38, 0.67], [8.23, 9.25, 4.41], [9.08, 5.15, 9.27], [5.89, 0.0, 0.62], [4.69, 10.68, 3.36], [8.99, 0.11, 6.1], [4.66, 1.89, 1.55]], "W": [[10.48, 2.09, 5.81], [4.49, 7.75, 10.04], [6.3, 9.48, 9.1], [9.79, 8.4, 6.32], [1.87, 7.4, 3.87], [2.98, 2.14, 9.73], [0.73, 10.43, 7.13], [5.58, 6.69, 2.19], [8.27, 7.4, 8.35], [6.96, 0.89, 7.41], [9.17, 0.96, 3.8], [8.39, 4.3, 0.88], [0.79, 4.29, 10.31], [7.84, 6.82, 5.29], [9.44, 4.3, 4.88], [10.15, 10.26, 10.46], [3.38, 3.24, 7.25], [0.07, 2.91, 2.65], [7.18, 3.3, 9.06], [7.38, 4.99, 7.08], [0.37, 9.87, 4.43], [3.35, 4.94, 2.96], [10.56, 5.86, 2.33], [4.77, 3.95, 10.49], [2.99, 8.9, 8.1], [5.77, 7.4, 7.37], [2.75, 0.4, 1.16], [6.61, 5.99, 9.91], [2.82, 1.65, 3.63], [0.62, 7.62, 8.67], [8.91, 9.6, 2.11], [5.7, 2.21, 3.88], [3.09, 6.25, 7.9], [9.23, 7.49, 0.31], [0.96, 4.59, 7.3], [5.04, 6.07, 4.99]]}}, "density": {"method": "The volume that VASP's r²SCAN gave after the learned potential's quench.", "known_error": "Against 31 measured amorphous metals it was 3% high on average, and its root-mean-square error in a change was 9%.", "g_per_cm3": 13.4}, "resistivity": {"method": "Calculated by the Kubo–Greenwood formula, in r²SCAN without spin, by our plane-wave PAW DFT code, at 500 eV on a shifted 3×3×3 mesh. The formula's delta function is broadened to a half-width of 0.1 eV at 1/e of its height. The conductivity is averaged over the axes. The structure is VASP's relaxed one, with no thermal motion, so the temperature enters only by the Fermi function. Spin–orbit coupling, localisation beyond the cell, and a real sample's impurities, voids and surfaces are left out.", "known_error": "It narrowly missed our bar on 93 measured amorphous metals with under 40% of Mn, Fe and Co. It was about 10% low on average, and the root-mean-square error of the logarithm was 26% (32% among films), against 53% for one constant. By a split made afterwards, the 71 that are based on transition metals give 21% against 28%, with 83% of clearly different pairs in the right order, where our bar is 85%. All ten that measure over 300 µΩ cm came out at 0.4 to 0.7 of that. Only one of the 93 held nitrogen, and none was a boride or phosphide of an early transition metal.", "at_300_k_microohm_cm": 153.0, "at_other_broadenings_microohm_cm": {"0.05 eV": 152.0, "0.2 eV": 156.0, "0.4 eV": 149.0}, "notes_on_the_results": {"cautions": ["Among the checked alloys that were calculated at 100 to 200 µΩ cm, one constant did as well as this method (22%), so a small difference from another such alloy may not be real."]}}, "density_of_states": {"method": "Our sums over the same levels, in r²SCAN without spin, by our plane-wave PAW DFT code, each broadened by exp(−x²/s²) with s = 0.15 eV, and counting both spins.", "known_error": "It wasn't checked against measurements. A measured Sommerfeld coefficient is larger than the bare one, by the electrons' coupling to vibrations and spins.", "at_the_fermi_level_per_ev_and_atom": 0.74}, "run_times": ["r²SCAN ground state and Kubo–Greenwood sums in our DFT code (100 atoms): 230 s on 16 vCPUs (AMD EPYC)."]}